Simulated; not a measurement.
{"formula": "KCdSnBr5", "space_group": "C2/c", "property": "electric field gradients and quadrupole couplings", "method": {"name": "r²SCAN+rVV10", "program": "dft", "known_error": "In our tests on 74 crystals, 83 quadrupole couplings of various elements lay typically 10% from the measured ones, and within 25% four times in five, though small ones can be far off."}, "notes": ["The gradients are for atoms at rest. Vzz is the tensor's principal value of largest size. A coupling is the size of eQVzz/h, for the isotope's tabulated quadrupole moment Q (Stone, IAEA, INDC(NDS)-0833, 2021). A site's number counts its element's sites in the structure's order.", "Spin–orbit coupling is left out, which can move the gradients at and beside Sn. In our tests it moved some heavy elements' by next to nothing, and Bi's in Bi₂Se₃ by over half.", "The remaining notes are on the crystal's structure and ground state.", "The gap of a halide in r²SCAN+rVV10 is typically 25 to 35% too narrow, by our tests."], "structure": {"cell": {"a": 9.45, "b": 12.702, "c": 10.332, "beta": 113.09}, "sites": [["K", "4e", 0, 0.3541, 0.25], ["Cd", "4e", 0, 0.6817, 0.25], ["Sn", "4a", 0, 0, 0], ["Br", "4e", 0, 0.0991, 0.25], ["Br", "8f", 0.1363, 0.2091, 0.6205], ["Br", "8f", 0.1757, 0.4392, 0.9569]], "relaxed_in": "r²SCAN+rVV10", "starting_structure": "a calculated one from the Alexandria database"}, "values": {"sites": {"K": {"Vzz_1e21_V_per_m2": 1.75, "asymmetry": 0.04, "isotope": "39K", "quadrupole_coupling_size_MHz": 2.55, "highest_NQR_line_MHz": 1.28}, "Cd": {"Vzz_1e21_V_per_m2": -3.63, "asymmetry": 0.71}, "Sn": {"Vzz_1e21_V_per_m2": -7.88, "asymmetry": 0.14}, "Br1": {"Vzz_1e21_V_per_m2": 16.8, "asymmetry": 0.74, "Vzz_axis": "at 26° to its shortest bond (to Sn)", "isotope": "79Br", "quadrupole_coupling_size_MHz": 126, "highest_NQR_line_MHz": 68.3}, "Br2": {"Vzz_1e21_V_per_m2": 20.3, "asymmetry": 0.59, "Vzz_axis": "at 14° to its shortest bond (to Cd)", "isotope": "79Br", "quadrupole_coupling_size_MHz": 152, "highest_NQR_line_MHz": 80.2}, "Br3": {"Vzz_1e21_V_per_m2": 19.8, "asymmetry": 0.47, "Vzz_axis": "at 14° to its shortest bond (to Cd)", "isotope": "79Br", "quadrupole_coupling_size_MHz": 148, "highest_NQR_line_MHz": 76.6}}}, "ground_state": {"method": "r²SCAN+rVV10", "program": "dft", "energy_above_hull_meV_per_atom": 77, "magnetic_order": "none"}, "notes_on_the_results": {"notes": ["By Löwdin's projections, Br1's p orbital along the axis of Vzz holds 1.68 electrons, and the two across it 1.89 each on average; Br2's p orbital along the axis of Vzz holds 1.76 electrons, and the two across it 1.90 each on average; Br3's p orbital along the axis of Vzz holds 1.76 electrons, and the two across it 1.91 each on average. These counts move charge from anions to cations, so they compare only between sites with like neighbours, and to about 0.03 electron. In our tests such counts followed large changes of a gradient, but not always those of about 10%."]}, "run_times": {"this_property": ["r²SCAN+rVV10 single point with electric field gradients (16 atoms, 84 k-points): 31 s on 16 vCPUs (Intel Xeon).", "r²SCAN+rVV10 single point (16 atoms, 84 k-points): 23 s on 16 vCPUs (Intel Xeon).", "Together these used 14 vCPU-minutes."]}}